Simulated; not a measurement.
{"formula": "Hf6C4As", "space_group": "Cmcm", "property": "electric field gradients and quadrupole couplings", "method": {"name": "r²SCAN", "program": "dft", "known_error": "In our tests on 74 crystals, 83 quadrupole couplings of various elements lay typically 10% from the measured ones, and within 25% four times in five, though small ones can be far off."}, "notes": ["The gradients are for atoms at rest. Vzz is the tensor's principal value of largest size. A coupling is the size of eQVzz/h, for the isotope's tabulated quadrupole moment Q (Stone, IAEA, INDC(NDS)-0833, 2021). A site's number counts its element's sites in the structure's order.", "Spin–orbit coupling is left out, which can move the gradients at and beside Hf. In our tests it moved some heavy elements' by next to nothing, and Bi's in Bi₂Se₃ by over half."], "values": {"sites": {"Hf1": {"Vzz_1e21_V_per_m2": -9.11, "asymmetry": 0.42, "isotope": "177Hf", "quadrupole_coupling_size_MHz": 742, "highest_NQR_line_MHz": 156}, "Hf2": {"Vzz_1e21_V_per_m2": 26.6, "asymmetry": 0.77, "isotope": "177Hf", "quadrupole_coupling_size_MHz": 2171, "highest_NQR_line_MHz": 436}, "Hf3": {"Vzz_1e21_V_per_m2": 20.8, "asymmetry": 0.05, "isotope": "177Hf", "quadrupole_coupling_size_MHz": 1695, "highest_NQR_line_MHz": 363}, "Hf4": {"Vzz_1e21_V_per_m2": -17.3, "asymmetry": 0.78, "isotope": "177Hf", "quadrupole_coupling_size_MHz": 1406, "highest_NQR_line_MHz": 282}, "C1": {"Vzz_1e21_V_per_m2": 0.28, "asymmetry": 0.71}, "C2": {"Vzz_1e21_V_per_m2": -1.14, "asymmetry": 0.23}, "As": {"Vzz_1e21_V_per_m2": -8.93, "asymmetry": 0.58, "Vzz_axis": "along a", "isotope": "75As", "quadrupole_coupling_size_MHz": 67.2, "highest_NQR_line_MHz": 35.4}}}, "structure": {"cell": {"a": 3.369, "b": 10.981, "c": 17.196}, "sites": [["Hf", "4a", 0, 0, 0], ["Hf", "4c", 0, 0.1513, 0.25], ["Hf", "8f", 0, 0.2744, 0.5776], ["Hf", "8f", 0, 0.4626, 0.1512], ["C", "8f", 0, 0.0904, 0.1235], ["C", "8f", 0, 0.361, 0.0401], ["As", "4c", 0, 0.8375, 0.25]], "relaxed_in": "r²SCAN", "starting_structure": "a guess, made by putting other elements into another crystal's structure, and relaxing or resizing it with learned potentials"}, "ground_state": {"method": "r²SCAN", "program": "dft", "energy_above_hull_meV_per_atom": 0, "magnetic_order": "none"}, "notes_on_the_results": {"notes": ["By Löwdin's projections, As's p orbital along the axis of Vzz holds 1.32 electrons, and the two across it 1.27 each on average. These counts move charge from anions to cations, so they compare only between sites with like neighbours, and to about 0.03 electron. In our tests an imbalance of under 0.2 electron followed the gradient poorly.", "At Hf1, Hf2, Hf3, Hf4, C1 and C2, a coarser mesh of k-points may change the gradient by up to a quarter, or by 0.04 × 10²¹ V/m² where it is small."]}, "run_times": {"this_property": ["r²SCAN single point with electric field gradients, 2 runs (22 atoms): 47 s (300 k-points) and 81 s (588 k-points) on 16 vCPUs (Intel Xeon).", "r²SCAN single point (22 atoms, 300 k-points): 79 s on 16 vCPUs (Intel Xeon).", "Together these used 55 vCPU-minutes."]}}